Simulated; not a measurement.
{"formula": "C16H28N2O10PtS4", "space_group": "P-1", "property": "electric field gradients and quadrupole couplings", "method": {"name": "r²SCAN+rVV10", "program": "dft", "known_error": "In our tests on 74 crystals, 83 quadrupole couplings of various elements lay typically 10% from the measured ones, and within 25% four times in five, though small ones can be far off."}, "notes": ["The gradients are for atoms at rest. Vzz is the tensor's principal value of largest size. A coupling is the size of eQVzz/h, for the isotope's tabulated quadrupole moment Q (Stone, IAEA, INDC(NDS)-0833, 2021). A site's number counts its element's sites in the structure's order.", "Spin–orbit coupling is left out, which can move the gradients at and beside Pt. In our tests it moved some heavy elements' by next to nothing, and Bi's in Bi₂Se₃ by over half.", "Our tests had no ²H, and no ¹⁴N in a molecule. Where water or a CH₃, NH₃ or NH₄ group turns, a measured coupling is an average, and can be far smaller.", "The remaining notes are on the crystal's structure and ground state.", "With spin–orbit coupling a gap in r²SCAN+rVV10 is usually too narrow, so it needn't be nearer the real one than the gap without."], "caution": "Some of these results are doubtful; see the notes after them.", "values": {"sites": {"N": {"Vzz_1e21_V_per_m2": -2.42, "asymmetry": 0.98, "isotope": "14N", "quadrupole_coupling_size_MHz": 1.2, "highest_NQR_line_MHz": 1.19}, "H1": {"Vzz_1e21_V_per_m2": 3.8, "asymmetry": 0.11, "isotope": "2H", "quadrupole_coupling_size_MHz": 0.263, "highest_NQR_line_MHz": 0.204}, "H2": {"Vzz_1e21_V_per_m2": 2.68, "asymmetry": 0.03, "isotope": "2H", "quadrupole_coupling_size_MHz": 0.185, "highest_NQR_line_MHz": 0.14}, "H3": {"Vzz_1e21_V_per_m2": 2.63, "asymmetry": 0.07, "isotope": "2H", "quadrupole_coupling_size_MHz": 0.182, "highest_NQR_line_MHz": 0.139}, "H4": {"Vzz_1e21_V_per_m2": 2.8, "asymmetry": 0.07, "isotope": "2H", "quadrupole_coupling_size_MHz": 0.193, "highest_NQR_line_MHz": 0.148}, "H5": {"Vzz_1e21_V_per_m2": 2.81, "asymmetry": 0.02, "isotope": "2H", "quadrupole_coupling_size_MHz": 0.194, "highest_NQR_line_MHz": 0.147}, "H6": {"Vzz_1e21_V_per_m2": 2.66, "asymmetry": 0.02, "isotope": "2H", "quadrupole_coupling_size_MHz": 0.184, "highest_NQR_line_MHz": 0.139}, "H7": {"Vzz_1e21_V_per_m2": 2.76, "asymmetry": 0.03, "isotope": "2H", "quadrupole_coupling_size_MHz": 0.191, "highest_NQR_line_MHz": 0.145}, "H8": {"Vzz_1e21_V_per_m2": 3.64, "asymmetry": 0.12, "isotope": "2H", "quadrupole_coupling_size_MHz": 0.251, "highest_NQR_line_MHz": 0.196}, "H9": {"Vzz_1e21_V_per_m2": 2.61, "asymmetry": 0.05, "isotope": "2H", "quadrupole_coupling_size_MHz": 0.181, "highest_NQR_line_MHz": 0.138}, "H10": {"Vzz_1e21_V_per_m2": 2.35, "asymmetry": 0.04, "isotope": "2H", "quadrupole_coupling_size_MHz": 0.162, "highest_NQR_line_MHz": 0.123}, "H11": {"Vzz_1e21_V_per_m2": 2.17, "asymmetry": 0.16, "isotope": "2H", "quadrupole_coupling_size_MHz": 0.15, "highest_NQR_line_MHz": 0.119}, "H12": {"Vzz_1e21_V_per_m2": 2.7, "asymmetry": 0.05, "isotope": "2H", "quadrupole_coupling_size_MHz": 0.187, "highest_NQR_line_MHz": 0.143}, "H13": {"Vzz_1e21_V_per_m2": 2.59, "asymmetry": 0.01, "isotope": "2H", "quadrupole_coupling_size_MHz": 0.179, "highest_NQR_line_MHz": 0.135}, "H14": {"Vzz_1e21_V_per_m2": 2.6, "asymmetry": 0.06, "isotope": "2H", "quadrupole_coupling_size_MHz": 0.18, "highest_NQR_line_MHz": 0.138}, "Pt": {"Vzz_1e21_V_per_m2": null}, "C1": {"Vzz_1e21_V_per_m2": -0.66, "asymmetry": 0.88}, "C2": {"Vzz_1e21_V_per_m2": 3.67, "asymmetry": 0.16}, "C3": {"Vzz_1e21_V_per_m2": 1.06, "asymmetry": 0.88}, "C4": {"Vzz_1e21_V_per_m2": 3.42, "asymmetry": 0.19}, "C5": {"Vzz_1e21_V_per_m2": 0.59, "asymmetry": 0.7}, "C6": {"Vzz_1e21_V_per_m2": 3.35, "asymmetry": 0.16}, "C7": {"Vzz_1e21_V_per_m2": 3.91, "asymmetry": 0.75}, "C8": {"Vzz_1e21_V_per_m2": 3.68, "asymmetry": 0.3}, "O1": {"Vzz_1e21_V_per_m2": -13.9, "asymmetry": 0.78, "isotope": "17O", "quadrupole_coupling_size_MHz": 8.63, "highest_NQR_line_MHz": 2.37}, "O2": {"Vzz_1e21_V_per_m2": -14.9, "asymmetry": 0.16, "isotope": "17O", "quadrupole_coupling_size_MHz": 9.24, "highest_NQR_line_MHz": 2.76}, "O3": {"Vzz_1e21_V_per_m2": -13.5, "asymmetry": 0.19, "isotope": "17O", "quadrupole_coupling_size_MHz": 8.35, "highest_NQR_line_MHz": 2.49}, "O4": {"Vzz_1e21_V_per_m2": -13.3, "asymmetry": 0.27, "isotope": "17O", "quadrupole_coupling_size_MHz": 8.2, "highest_NQR_line_MHz": 2.43}, "O5": {"Vzz_1e21_V_per_m2": 12.4, "asymmetry": 0.12, "isotope": "17O", "quadrupole_coupling_size_MHz": 7.67, "highest_NQR_line_MHz": 2.29}, "S1": {"Vzz_1e21_V_per_m2": 13.7, "asymmetry": 0.2, "isotope": "33S", "quadrupole_coupling_size_MHz": 23.0, "highest_NQR_line_MHz": 11.6}, "S2": {"Vzz_1e21_V_per_m2": 13.3, "asymmetry": 0.18, "isotope": "33S", "quadrupole_coupling_size_MHz": 22.4, "highest_NQR_line_MHz": 11.2}}}, "structure": {"cell": {"a": 6.114, "b": 8.314, "c": 12.527, "alpha": 103.74, "beta": 95.8, "gamma": 108.72}, "sites": [["N", "2i", 0.2689, 0.367, 0.817], ["H", "2i", -0.0125, 0.3425, 0.3591], ["H", "2i", -0.018, 0.0557, 0.6707], ["H", "2i", 0.0051, 0.44, 0.7461], ["H", "2i", 0.0894, 0.7202, 0.1804], ["H", "2i", 0.0951, 0.1354, 0.4961], ["H", "2i", 0.11, 0.3534, 0.5566], ["H", "2i", 0.218, 0.8638, 0.388], ["H", "2i", 0.2178, 0.8278, 0.7215], ["H", "2i", 0.2934, 0.2597, 0.8377], ["H", "2i", 0.309, 0.4664, 0.8924], ["H", "2i", 0.3491, 0.7411, 0.5783], ["H", "2i", 0.3837, 0.5416, 0.2064], ["H", "2i", 0.4049, 0.1657, 0.6496], ["H", "2i", 0.428, 0.5497, 0.7328], ["Pt", "1a", 0, 0, 0], ["C", "2i", 0.0348, 0.8259, 0.3478], ["C", "2i", 0.021, 0.3196, 0.7607], ["C", "2i", 0.1316, 0.2368, 0.5755], ["C", "2i", 0.3127, 0.7604, 0.0262], ["C", "2i", 0.3865, 0.2861, 0.6347], ["C", "2i", 0.4339, 0.9304, 0.1234], ["C", "2i", 0.4394, 0.6551, 0.4382], ["C", "2i", 0.4416, 0.428, 0.7458], ["O", "2i", 0.1821, 0.7155, 0.6643], ["O", "2i", 0.2832, 0.5091, 0.4116], ["O", "2i", 0.4023, 0.6456, 0.0149], ["O", "2i", 0.3851, 0.0578, 0.8159], ["O", "2i", 0.4724, 0.7795, 0.5317], ["S", "2i", 0.0548, 0.7345, 0.9436], ["S", "2i", 0.3103, 0.0901, 0.1463]], "relaxed_in": "r²SCAN+rVV10", "starting_structure": "a measured one from the Crystallography Open Database"}, "ground_state": {"method": "r²SCAN+rVV10", "program": "dft", "energy_above_hull_meV_per_atom": 131, "magnetic_order": "none"}, "notes_on_the_results": {"notes": ["In 10²¹ V/m², Vzz comes out as +14.8 (asymmetry 0.20) at Pt. That isn't given as a value, since it's what is left of large parts that cancel, on which our codes have disagreed.", "By Löwdin's projections, N's p orbital along the axis of Vzz holds 1.42 electrons, and the two across it 1.27 each on average. These counts move charge from anions to cations, so they compare only between sites with like neighbours, and to about 0.03 electron. In our tests an imbalance of under 0.2 electron followed the gradient poorly.", "Where the asymmetry is near 1, Vzz's sign and axis say little.", "The remaining notes are on the crystal's structure and ground state.", "Its volume ends 5% smaller than in the measured structure from which it began. The calculation leaves out thermal and zero-point expansion.", "In our tests on crystals of molecules, so narrow a gap in r²SCAN+rVV10 was typically 25 to 40% narrower than HSE06's."]}, "run_times": {"this_property": ["r²SCAN+rVV10 single point with electric field gradients (61 atoms, 80 k-points): 35 s on 16 vCPUs (Intel Xeon).", "r²SCAN+rVV10 single point (61 atoms, 80 k-points): 37 s on 16 vCPUs (AMD EPYC).", "Together these used 19 vCPU-minutes."]}}